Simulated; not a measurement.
{"formula": "Sr3MgPtO6", "space_group": "R-3c", "property": "Seebeck coefficient against doping and temperature", "of": {"carriers": "holes"}, "method": {"name": "Boltzmann equation at a constant relaxation time, on r²SCAN's bands with spin–orbit coupling", "program": "The DFT code and BoltzTraP2 26.3.1"}, "notes": ["BoltzTraP2 interpolated the bands from 50 k-points that symmetry leaves distinct, and misses further points near the edges by about 1 meV.", "Each mass is that of one parabolic band with as many holes and the same conductivity or Seebeck coefficient.", "The values without an axis are for grains of all orientations side by side.", "While one sign of carrier conducts, the coefficient depends on how the relaxation time changes with energy, and not on its length. The second set of values has scattering in proportion to the density of states, which in doped crystals missed measurements by more, nearly always falling short, and sometimes had the wrong sign.", "The highest power factor is sought among the dopings of 10¹⁷ to 10²¹ per cm³ that give the coefficient the carriers' own sign, and leave the Fermi level within 0.5 eV of the gap.", "Doping only moves the Fermi level in the static crystal's bands, which is crude at 10²¹ per cm³. Phonon drag and polarons are left out, and whether the crystal can be so doped or so heated isn't calculated.", "The remaining notes are on the crystal's structure and ground state.", "In our tests on compounds of Rh, Ir, Pd, Pt or Au with oxygen or a halogen, the gap in r²SCAN was typically 30 to 50% narrower than HSE06's, which may itself be too wide."], "caution": "Some of these results are doubtful; see the notes after them.", "structure": {"cell": {"a": 9.637, "c": 11.114}, "sites": [["Sr", "18e", 0.3655, 0, 0.25], ["Mg", "6a", 0, 0, 0.25], ["Pt", "6b", 0, 0, 0], ["O", "36f", 0.0211, 0.1724, 0.3841]], "relaxed_in": "r²SCAN", "starting_structure": "a measured one from the Crystallography Open Database"}, "values": {"net_doping_per_cm3": [1e+18, 1e+19, 1e+20, 1e+21], "seebeck_coefficient_microvolt_per_K": {"300 K": [749, 551, 352, 153], "600 K": [784, 586, 387, 184], "900 K": [801, 603, 404, 201]}, "seebeck_coefficient_with_scattering_by_density_of_states_microvolt_per_K": {"300 K": [714, 516, 320, 136], "600 K": [776, 578, 380, 180], "900 K": [798, 600, 402, 200]}, "seebeck_coefficient_by_axis_microvolt_per_K": {"a": {"300 K": [735, 537, 339, 141], "600 K": [780, 582, 383, 182], "900 K": [798, 600, 401, 199]}, "c": {"300 K": [760, 561, 363, 162], "600 K": [787, 589, 390, 186], "900 K": [802, 604, 406, 203]}}, "conductivity_over_relaxation_time_1e18_per_ohm_m_s": {"300 K": [0.0035, 0.035, 0.35, 3.0], "600 K": [0.002, 0.02, 0.2, 1.8], "900 K": [0.0014, 0.014, 0.13, 1.2]}, "conductivity_over_relaxation_time_by_axis_1e18_per_ohm_m_s": {"a": {"300 K": [0.0023, 0.023, 0.23, 1.8], "600 K": [0.0012, 0.012, 0.12, 1.1], "900 K": [0.00082, 0.0082, 0.081, 0.73]}, "c": {"300 K": [0.006, 0.06, 0.59, 5.3], "600 K": [0.0035, 0.035, 0.35, 3.2], "900 K": [0.0024, 0.024, 0.24, 2.2]}}, "fermi_level_below_the_valence_band_top_eV": {"300 K": [-0.18, -0.12, -0.06, 0.01], "600 K": [-0.4, -0.29, -0.17, -0.04], "900 K": [-0.64, -0.46, -0.28, -0.1]}, "conductivity_mass_in_electron_masses": {"300 K": [8.0, 8.0, 8.1, 9.5], "600 K": [14, 14, 14, 16], "900 K": [21, 21, 21, 23]}, "seebeck_mass_in_electron_masses": {"300 K": [7.2, 7.2, 7.2, 6.3], "600 K": [4.8, 4.8, 4.7, 4.2], "900 K": [3.6, 3.6, 3.6, 3.2]}, "highest_power_factor_over_relaxation_time_1e10_W_per_m_K2_s": {"300 K": 7.5, "600 K": 6.1, "900 K": 4.9}, "doping_at_that_power_factor_per_cm3": {"300 K": 6e+20, "600 K": 8e+20, "900 K": 1e+21}, "seebeck_coefficient_at_that_power_factor_microvolt_per_K": {"300 K": 194, "600 K": 202, "900 K": 205}, "gap_of_these_bands_eV": 3.09}, "ground_state": {"method": "r²SCAN", "program": "dft", "energy_above_hull_meV_per_atom": 0, "magnetic_order": "none"}, "notes_on_the_results": {"notes": ["The holes are so heavy that they may hop rather than move in bands, which the calculation assumes.", "The bands have a gap of 3.09 eV, against a gap of 3.16 eV without spin–orbit coupling.", "Within 0.3 eV of their top, the valence bands have maxima at the zone-boundary point k = (0.5, 0.5, 0) (3 valleys), at Γ (one valley, 0.02 eV lower) and at the zone-boundary point k = (0, 1, 0.5) (one valley, 0.08 eV lower). Here k is in the reciprocal axes of the conventional cell. Valleys with a barrier of under 15 meV between them count as one."], "on_the_method": {"known_error": "In our only tests with gaps over 1 eV in r²SCAN, on three oxides and TiCoSb, whose gaps reach 2.2 eV, it fell short of all 14 measured coefficients, typically by a third."}}, "run_times": {"this_property": ["r²SCAN+SOC single point with band energies, 2 runs (22 atoms, 32 k-points): 22 s (bands at 23 k-points) and 41 s (bands at 59 k-points) on 16 vCPUs (AMD EPYC).", "BoltzTraP2, band interpolation and Boltzmann transport (22 atoms, 13 bands, 50 irreducible k-points): 3 s on 4 vCPUs (AMD EPYC).", "BoltzTraP2, band interpolation and search for valleys (22 atoms, 13 bands, 50 irreducible k-points): 2 s on 4 vCPUs (AMD EPYC).", "Together these used 17 vCPU-minutes."]}}